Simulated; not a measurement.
{"formula": "C12H17N3O3", "space_group": "P-1", "property": "electric field gradients and quadrupole couplings", "method": {"name": "r²SCAN+rVV10", "program": "dft", "known_error": "In our tests on 74 crystals, 83 quadrupole couplings of various elements lay typically 10% from the measured ones, and within 25% four times in five, though small ones can be far off."}, "notes": ["The gradients are for atoms at rest. Vzz is the tensor's principal value of largest size. A coupling is the size of eQVzz/h, for the isotope's tabulated quadrupole moment Q (Stone, IAEA, INDC(NDS)-0833, 2021). A site's number counts its element's sites in the structure's order.", "Our tests had no ²H, and no ¹⁴N in a molecule. Where water or a CH₃, NH₃ or NH₄ group turns, a measured coupling is an average, and can be far smaller.", "The remaining notes are on the crystal's structure and ground state.", "In a crystal of molecules, the gap in r²SCAN+rVV10 was typically 35 to 45% narrower than by G₀W₀ in our tests."], "caution": "Some of these results are doubtful; see the notes after them.", "structure": {"cell": {"a": 4.829, "b": 10.752, "c": 11.828, "alpha": 75.87, "beta": 82.61, "gamma": 88.3}, "sites": [["C", "2i", 0.0297, 0.0377, 0.2222], ["C", "2i", 0.111, 0.9897, 0.3453], ["C", "2i", 0.3242, 0.882, 0.3503], ["C", "2i", 0.3038, 0.8054, 0.8727], ["C", "2i", 0.3059, 0.8648, 0.9669], ["C", "2i", 0.3181, 0.398, 0.2892], ["C", "2i", 0.344, 0.2812, 0.9546], ["C", "2i", 0.3493, 0.3462, 0.0432], ["C", "2i", 0.3746, 0.4909, 0.3596], ["C", "2i", 0.3889, 0.8195, 0.474], ["C", "2i", 0.475, 0.6949, 0.8725], ["C", "2i", 0.4787, 0.8223, 0.052], ["H", "2i", 0.0767, 0.0434, 0.5933], ["H", "2i", 0.0777, 0.0392, 0.8007], ["H", "2i", 0.1079, 0.7909, 0.735], ["H", "2i", 0.2173, 0.0623, 0.1581], ["H", "2i", 0.1708, 0.9458, 0.9715], ["H", "2i", 0.2471, 0.8089, 0.3117], ["H", "2i", 0.1966, 0.0696, 0.3726], ["H", "2i", 0.208, 0.7675, 0.5279], ["H", "2i", 0.2174, 0.4289, 0.0453], ["H", "2i", 0.2587, 0.4619, 0.4472], ["H", "2i", 0.2941, 0.584, 0.3158], ["H", "2i", 0.2688, 0.5982, 0.7743], ["H", "2i", 0.4036, 0.4996, 0.6348], ["H", "2i", 0.4492, 0.8909, 0.5183], ["H", "2i", 0.5167, 0.9201, 0.2948], ["H", "2i", 0.4795, 0.8679, 0.1238], ["H", "2i", 0.4388, 0.2483, 0.5283], ["O", "2i", -0.0013, 0.4131, 0.8764], ["O", "2i", 0.0839, 0.3517, 0.2964], ["O", "2i", 0.1597, 0.2659, 0.7887], ["N", "2i", 0.1528, 0.8519, 0.7837], ["N", "2i", 0.1579, 0.3223, 0.8684], ["N", "2i", 0.4605, 0.6278, 0.7845]], "relaxed_in": "r²SCAN+rVV10", "starting_structure": "a measured one from the Crystallography Open Database"}, "values": {"sites": {"C1": {"Vzz_1e21_V_per_m2": 2.94, "asymmetry": 0.14}, "C2": {"Vzz_1e21_V_per_m2": 0.6, "asymmetry": 0.55}, "C3": {"Vzz_1e21_V_per_m2": -0.53, "asymmetry": 0.86}, "C4": {"Vzz_1e21_V_per_m2": 2.76, "asymmetry": 0.83}, "C5": {"Vzz_1e21_V_per_m2": 1.54, "asymmetry": 0.53}, "C6": {"Vzz_1e21_V_per_m2": 3.84, "asymmetry": 0.56}, "C7": {"Vzz_1e21_V_per_m2": 2.63, "asymmetry": 0.75}, "C8": {"Vzz_1e21_V_per_m2": 3.16, "asymmetry": 0.24}, "C9": {"Vzz_1e21_V_per_m2": 0.9, "asymmetry": 0.09}, "C10": {"Vzz_1e21_V_per_m2": 0.51, "asymmetry": 0.61}, "C11": {"Vzz_1e21_V_per_m2": -2.01, "asymmetry": 0.74}, "C12": {"Vzz_1e21_V_per_m2": 3.34, "asymmetry": 0.21}, "H1": {"Vzz_1e21_V_per_m2": 2.73, "asymmetry": 0.02, "isotope": "2H", "quadrupole_coupling_size_MHz": 0.188, "highest_NQR_line_MHz": 0.142}, "H2": {"Vzz_1e21_V_per_m2": 2.62, "asymmetry": 0.05, "isotope": "2H", "quadrupole_coupling_size_MHz": 0.181, "highest_NQR_line_MHz": 0.138}, "H3": {"Vzz_1e21_V_per_m2": 3.25, "asymmetry": 0.23, "isotope": "2H", "quadrupole_coupling_size_MHz": 0.225, "highest_NQR_line_MHz": 0.182}, "H4": {"Vzz_1e21_V_per_m2": 2.62, "asymmetry": 0.06, "isotope": "2H", "quadrupole_coupling_size_MHz": 0.181, "highest_NQR_line_MHz": 0.138}, "H5": {"Vzz_1e21_V_per_m2": 2.97, "asymmetry": 0.09, "isotope": "2H", "quadrupole_coupling_size_MHz": 0.205, "highest_NQR_line_MHz": 0.158}, "H6": {"Vzz_1e21_V_per_m2": 2.69, "asymmetry": 0.03, "isotope": "2H", "quadrupole_coupling_size_MHz": 0.186, "highest_NQR_line_MHz": 0.141}, "H7": {"Vzz_1e21_V_per_m2": 2.69, "asymmetry": 0.03, "isotope": "2H", "quadrupole_coupling_size_MHz": 0.186, "highest_NQR_line_MHz": 0.141}, "H8": {"Vzz_1e21_V_per_m2": 2.72, "asymmetry": 0.03, "isotope": "2H", "quadrupole_coupling_size_MHz": 0.188, "highest_NQR_line_MHz": 0.142}, "H9": {"Vzz_1e21_V_per_m2": 2.79, "asymmetry": 0.04, "isotope": "2H", "quadrupole_coupling_size_MHz": 0.193, "highest_NQR_line_MHz": 0.146}, "H10": {"Vzz_1e21_V_per_m2": 2.84, "asymmetry": 0.03, "isotope": "2H", "quadrupole_coupling_size_MHz": 0.197, "highest_NQR_line_MHz": 0.149}, "H11": {"Vzz_1e21_V_per_m2": 2.73, "asymmetry": 0.02, "isotope": "2H", "quadrupole_coupling_size_MHz": 0.189, "highest_NQR_line_MHz": 0.142}, "H12": {"Vzz_1e21_V_per_m2": 3.2, "asymmetry": 0.22, "isotope": "2H", "quadrupole_coupling_size_MHz": 0.221, "highest_NQR_line_MHz": 0.178}, "H13": {"Vzz_1e21_V_per_m2": 2.77, "asymmetry": 0.06, "isotope": "2H", "quadrupole_coupling_size_MHz": 0.192, "highest_NQR_line_MHz": 0.146}, "H14": {"Vzz_1e21_V_per_m2": 2.8, "asymmetry": 0.02, "isotope": "2H", "quadrupole_coupling_size_MHz": 0.194, "highest_NQR_line_MHz": 0.146}, "H15": {"Vzz_1e21_V_per_m2": 2.77, "asymmetry": 0.03, "isotope": "2H", "quadrupole_coupling_size_MHz": 0.192, "highest_NQR_line_MHz": 0.145}, "H16": {"Vzz_1e21_V_per_m2": 2.9, "asymmetry": 0.04, "isotope": "2H", "quadrupole_coupling_size_MHz": 0.2, "highest_NQR_line_MHz": 0.152}, "H17": {"Vzz_1e21_V_per_m2": 2.82, "asymmetry": 0.02, "isotope": "2H", "quadrupole_coupling_size_MHz": 0.195, "highest_NQR_line_MHz": 0.147}, "O1": {"Vzz_1e21_V_per_m2": -21.4, "asymmetry": 0.82, "isotope": "17O", "quadrupole_coupling_size_MHz": 13.2, "highest_NQR_line_MHz": 3.6}, "O2": {"Vzz_1e21_V_per_m2": -14.3, "asymmetry": 0.38, "isotope": "17O", "quadrupole_coupling_size_MHz": 8.88, "highest_NQR_line_MHz": 2.59}, "O3": {"Vzz_1e21_V_per_m2": -21.3, "asymmetry": 0.83, "isotope": "17O", "quadrupole_coupling_size_MHz": 13.2, "highest_NQR_line_MHz": 3.59}, "N1": {"Vzz_1e21_V_per_m2": -7.73, "asymmetry": 0.33, "Vzz_axis": "at 82° to the line to its nearest atom, an H", "isotope": "14N", "quadrupole_coupling_size_MHz": 3.82, "highest_NQR_line_MHz": 3.18}, "N2": {"Vzz_1e21_V_per_m2": -2.17, "asymmetry": 0.52, "Vzz_axis": "at 61° to its shortest bond (to O)", "isotope": "14N", "quadrupole_coupling_size_MHz": 1.07, "highest_NQR_line_MHz": 0.944}, "N3": {"Vzz_1e21_V_per_m2": -7.93, "asymmetry": 0.34, "Vzz_axis": "at 88° to the line to its nearest atom, an H", "isotope": "14N", "quadrupole_coupling_size_MHz": 3.92, "highest_NQR_line_MHz": 3.27}}}, "ground_state": {"method": "r²SCAN+rVV10", "program": "dft", "energy_above_hull_meV_per_atom": 226, "magnetic_order": "none"}, "notes_on_the_results": {"notes": ["By Löwdin's projections, N1's p orbital along the axis of Vzz holds 1.60 electrons, and the two across it 1.23 each on average; N2's p orbital along the axis of Vzz holds 1.12 electrons, and the two across it 1.07 each on average; N3's p orbital along the axis of Vzz holds 1.62 electrons, and the two across it 1.24 each on average. These counts move charge from anions to cations, so they compare only between sites with like neighbours, and to about 0.03 electron. In our tests such counts followed large changes of a gradient, but not always those of about 10%.", "Where the asymmetry is near 1, Vzz's sign and axis say little.", "The remaining notes are on the crystal's structure and ground state.", "Its volume ends 7% smaller than in the measured structure from which it began. The calculation leaves out thermal and zero-point expansion."]}, "run_times": {"this_property": ["r²SCAN+rVV10 single point with electric field gradients (70 atoms, 72 k-points): 34 s on 16 vCPUs (AMD EPYC).", "r²SCAN+rVV10 single point (70 atoms, 72 k-points): 43 s on 16 vCPUs (AMD EPYC).", "Together these used 21 vCPU-minutes."]}}